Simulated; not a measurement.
{"formula": "BaSr10Ca2", "space_group": "Fmmm", "property": "orbital make-up of the electronic states", "method": {"name": "r²SCAN, with Löwdin's projections of the states", "program": "our DFT code", "known_error": "In our tests on 61 crystals, our DFT code and VASP agreed within 0.05 eV on a centre and 1 point on a share nine times in ten, but another choice of orbitals often changes a share by 10 to 60% of itself, and typically moves a centre by 0.1 eV, or by 0.3 for an early metal's d and 0.7 for a metal's p."}, "notes": ["Our DFT code projects the states on free atoms' orbitals, made orthogonal by Löwdin's method, and our own script averages over energy, so counts and shares are approximate."], "caution": "Some of these results are doubtful; see the notes after them.", "values": {"filled_shells": null, "shares_at_the_fermi_level_percent": null}, "structure": {"cell": {"a": 7.755, "b": 19.713, "c": 19.748}, "sites": [["Ba", "4a", 0, 0, 0], ["Sr", "8e", 0.25, 0.25, 0], ["Sr", "16m", 0, 0.1047, 0.3917], ["Sr", "16m", 0, 0.1746, 0.1797], ["Ca", "8d", 0.25, 0, 0.25]], "relaxed_in": "r²SCAN", "starting_structure": "a calculated one from the Alexandria database"}, "ground_state": {"method": "r²SCAN", "program": "our DFT code", "energy_above_hull_meV_per_atom": 62, "magnetic_order": "antiferromagnetic"}, "notes_on_the_results": {"notes": ["A run for this analysis departs from the ground state's: a moment differs by 0.21 μB. So one of the two isn't converged, or they are in different states. For that reason its figures, which follow, don't count as the crystal's values. Filled states per atom, of the shells that this analysis covers, with their centre, and in brackets their mean energies around the 10% and the 90% mark: Ba 5p, 6.0 electrons at −15.16 eV (−15.21 to −15.11). Energies are from the Fermi level, and states are counted down to −17 eV. A shell may have gaps between its marks, and a little weight in a distant band can pull either one far out.", "A run for this analysis departs from the ground state's: a moment differs by 0.21 μB. So one of the two isn't converged, or they are in different states. For that reason its figures, which follow, don't count as the crystal's values. States at the Fermi level, per eV and per atom of each element: Ba 5d 0.691, Sr 4d 0.926 and Ca 3d 0.644. So the states there are 5% Ba 5d, 66% Sr 4d, 9% Ca 3d and 19% in other orbitals. The d shells of Ba, Sr and Ca are wide enough to take in part of their neighbours' states, so their shares can be too high. All the states, of both spins, per eV and atom: 1.073 at the Fermi level. Below it they average 0.926 over 0.3 eV and 0.869 over 1.5 eV, and above it 1.070 and 1.768. Within 1.5 eV of the Fermi level, and averaged over about 0.1 eV, that density is highest (2.30) at the upper end of that range. It is lowest (0.61) at the lower end of that range.", "The remaining notes are on the crystal's structure and ground state.", "DFT often gives a metal weak moments that the real one lacks, so this one's may not be real.", "Relaxing the crystal in its magnetic order failed or led to another order, so its structure is not its own minimum."]}, "run_times": {"this_property": ["Our DFT code, r²SCAN single point with density of states, 4 runs (26 atoms, 45 k-points, 225-point k-mesh for the density of states, spin-polarised): 8.7 to 25 min each on 16 vCPUs (AMD EPYC), summing to 64 min.", "Our DFT code, r²SCAN single point with density of states, 2 runs (26 atoms, 112 k-points, 225-point k-mesh for the density of states, spin-polarised): 58 min each on 32 vCPUs (Intel Xeon).", "Our DFT code, r²SCAN single point with density of states, with its SCF unconverged, 2 runs (26 atoms, 112 k-points, 225-point k-mesh for the density of states, spin-polarised): 13 min each on 16 vCPUs (AMD EPYC).", "Together these used 86 vCPU-hours.", "Of these, the runs added for the analysis of the shells (methods run: r²SCAN) used 43 vCPU-hours.", "Of these, the runs added for the analysis of the Fermi level (methods run: r²SCAN) used 43 vCPU-hours.", "A calculation may also rest on runs that weren't added for it."]}}